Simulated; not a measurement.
{"formula": "K2TlTe2", "space_group": "Ibam", "property": "orbital make-up of the electronic states", "method": {"name": "r²SCAN+rVV10, with Löwdin's projections of the states", "program": "our DFT code", "known_error": "In our tests on 61 crystals, our DFT code and VASP agreed within 0.05 eV on a centre and 1 point on a share nine times in ten, but another choice of orbitals often changes a share by 10 to 60% of itself, and typically moves a centre by 0.1 eV, or by 0.3 for an early metal's d and 0.7 for a metal's p."}, "notes": ["Our DFT code projects the states on free atoms' orbitals, made orthogonal by Löwdin's method, and our own script averages over energy, so counts and shares are approximate.", "A shell's centre is the mean energy of the middle 80% of its filled states, over all its element's atoms, and its marks are the means around their 10% and 90% points. Its count includes its share of the bonds, so a formally empty shell has one too.", "Energies are from the Fermi level, and states are counted down to −17 eV. A shell may have gaps between its marks, so its centre is a mean and needn't be a level. Weight in a distant band can pull a mark far out, and the centre too.", "Densities of states are of both spins, and are converged to about 5%, except beside narrow peaks and in dips. Those at the Fermi level are averaged over about 0.1 eV, so beside a steep edge they take in its tail.", "The empty d shell of K isn't projected on, though those of Ca, Sr and Ba are. So the other atoms' figures take in part of that weight, and can read up to about a fifth higher than they would beside one of those three.", "The rest of the states lies in shells that aren't named, such as most elements' outer s, or in no orbital, as between the atoms. Most metals' empty p shells aren't projected on, so their neighbours' counts and shares take in part of that weight.", "These states are calculated without spin–orbit coupling, which would split Te 5p and Tl 6p."], "values": {"filled_shells": {"K 3p": {"electrons_per_atom": 6.0, "centre_eV": -14.61, "lower_mark_eV": -14.7, "upper_mark_eV": -14.6}, "Tl 6s": {"electrons_per_atom": 1.6, "centre_eV": -5.68, "lower_mark_eV": -8.7, "upper_mark_eV": -0.4}, "Tl 6p": {"electrons_per_atom": 1.6, "centre_eV": null, "lower_mark_eV": null, "upper_mark_eV": -2.0}, "Te 5s": {"electrons_per_atom": 1.8, "centre_eV": -10.59, "lower_mark_eV": -11.8, "upper_mark_eV": -8.8}, "Te 5p": {"electrons_per_atom": 4.8, "centre_eV": -1.91, "lower_mark_eV": -3.7, "upper_mark_eV": -1.0}}, "states_at_the_fermi_level_per_eV_per_atom": 0.36, "mean_states_per_eV_per_atom_in_ranges_from_the_fermi_level": {"−1.5 to 0 eV": 0.48, "−0.3 to 0 eV": 0.59, "0 to 0.3 eV": 0.28, "0 to 1.5 eV": 0.13}, "shares_at_the_fermi_level_percent": {"Te 5p": 65, "Tl 6s": 27, "Tl 6p": 1, "Te 5s": 1, "the rest": 7}, "states_at_the_fermi_level_per_eV_per_atom_of_its_element": {"Tl 6s": 0.48, "Tl 6p": 0.019, "Te 5s": 0.004, "Te 5p": 0.58}}, "structure": {"cell": {"a": 7.683, "b": 14.293, "c": 7.262}, "sites": [["K", "8j", 0.1818, 0.3632, 0], ["Tl", "4a", 0, 0, 0.25], ["Te", "8j", 0.2268, 0.1212, 0]], "relaxed_in": "r²SCAN+rVV10", "starting_structure": "a calculated one from the Alexandria database"}, "ground_state": {"method": "r²SCAN+rVV10", "program": "our DFT code", "energy_above_hull_meV_per_atom": 65, "magnetic_order": "none"}, "notes_on_the_results": {"notes": ["Part of Tl 6p lies far down, among the s bands, which pull its lower mark down to −10.8 eV, and can pull its centre too, which comes out at −4.20 eV, so neither is given as a value.", "Within 1.5 eV of the Fermi level the density of states, per eV and atom and averaged over about 0.1 eV, is highest (1.86) at −1.35 eV. It stays above half of that from −1.73 to −1.23 eV, which reaches beyond those 1.5 eV. Within 1.5 eV of the Fermi level it is lowest (0.000) at +1.40 eV."]}, "run_times": {"this_property": ["Our DFT code, r²SCAN+rVV10 single point with density of states (10 atoms, 6×6×6 k-mesh, 10×10×10 k-mesh for the density of states): 64 s on 16 vCPUs (Intel Xeon)."]}}